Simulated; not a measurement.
{"formula": "Ca2SiO4", "space_group": "Pnma", "property": "vacancy", "of": {"defect": "Si vacancy", "charge": 0}, "method": {"name": "r²SCAN supercell, relaxed in a fixed cell", "program": "dft", "known_error": "In 25 pure metals the vacancy's energy was 0.3 eV from the measured one on average and up to 1.1 eV off, and five vacancies other than O's in compounds with a gap were 0.2 to 1.1 eV too low; no alloy or metallic compound was checked, and of magnetic compounds only two oxides, whose O vacancies were 0.3 and 0.9 eV too high."}, "notes": ["Those differ slightly, which adds to the error of any difference between the runs, and can by itself fail a check.", "It is in a supercell of 112 atoms that repeats every 12.2 Å.", "In the compound the chemical potential of Si is at most its element's, and wherever it is lower, the vacancy costs less by as much.", "Only the neutral defect was calculated, though in a crystal with a gap a charged one may cost less.", "The remaining notes are on the crystal's structure and ground state.", "The gap in r²SCAN is typically 20 to 30% too narrow, by our tests."], "caution": "Some of these results are doubtful; see the notes after them.", "values": {"formation_energy_with_its_atom_put_in_its_element_eV": 13.38, "element_as": "Si (space group Fd-3m)", "change_of_net_moment_muB": 0.0}, "structure": {"cell": {"a": 11.206, "b": 6.748, "c": 5.075}, "sites": [["Ca", "4a", 0, 0, 0], ["Ca", "4c", 0.2193, 0.25, 0.4903], ["Si", "4c", 0.4036, 0.25, 0.9272], ["O", "4c", 0.0391, 0.25, 0.7028], ["O", "4c", 0.4073, 0.25, 0.2475], ["O", "8d", 0.1623, 0.5555, 0.297]], "relaxed_in": "r²SCAN", "starting_structure": "a measured one from the Crystallography Open Database"}, "ground_state": {"method": "r²SCAN", "program": "dft", "energy_above_hull_meV_per_atom": 0, "magnetic_order": "none"}, "notes_on_the_results": {"notes": ["With no atom moved, it would take 18.33 eV in a run without spin, and perhaps far less with spin.", "Relaxing moves the nearest atoms: 4 O by between 0.81 Å inwards and 0.98 Å outwards. That counts only the distance from the site, and the whole move is up to 1.57 Å. The distances that shorten by 0.4 Å or more, to under 3.6 Å, are 1 O–O from 2.75 to 1.45 Å, 1 O–O from 2.63 to 1.46 Å, 1 Ca–O from 3.98 to 2.85 Å, 1 Ca–O from 4.48 to 3.35 Å, 1 Ca–O from 4.83 to 3.50 Å, 1 Ca–O from 4.02 to 3.54 Å and 6 more, which may include new bonds.", "The crystal's gap in r²SCAN is 4.80 eV, and the vacancy leaves 8.0 electrons in it, about 1.0 eV above the valence band, and 2.0 empty states in it, about 4.3 eV above the valence band.", "A learned potential (PET-OMat) gave DFT its first guess. It also pushed the atoms around this vacancy to look for other minima, and the lowest that it reached in that way led DFT to the form that counts. Such a search can miss a still lower one. Six further starting structures for DFT had a new bond or two between the vacancy's anions. Those gave no clearly lower form. Also relaxed: the same site from a starting structure with bonded anions, 0.35 eV higher (its largest move is O's 1.50 Å, its shortest new contact is O–O at 1.44 Å and its highest filled level lies about 1.5 eV above the valence band); the same site from a starting structure with bonded anions, 0.42 eV higher (its largest move is O's 1.13 Å, its shortest new contact is O–O at 1.46 Å and its highest filled level lies about 1.0 eV above the valence band); the same site from a starting structure with bonded anions, 0.80 eV higher (its largest move is O's 1.17 Å, its shortest new contact is O–O at 1.33 Å and its highest filled level lies about 1.1 eV above the valence band); the same site from a starting structure with bonded anions, 0.90 eV higher; the same site from the undistorted crystal, 1.21 eV higher."]}, "run_times": {"this_property": ["The learned potential PET-OMat, relaxations of a supercell with a vacancy (111 atoms, 1 defect position): 3.1 min on 16 vCPUs (AMD EPYC).", "r²SCAN relaxation in a fixed cell, 11 runs (4 k-points): from 36 s (112 atoms, 5 steps) to 2.6 min (111 atoms, spin-polarised, 7 steps) on 16 vCPUs (AMD EPYC), summing to 16 min.", "r²SCAN single point, 17 runs (111 atoms): from 28 s (4 k-points) to 90 s (16 k-points) on 16 vCPUs (AMD EPYC), summing to 15 min.", "r²SCAN single point, 2 runs (28 atoms): 13 s (16 k-points) and 25 s (64 k-points) on 4 vCPUs (AMD EPYC).", "r²SCAN single point (111 atoms, 4 k-points, spin-polarised): 3.2 min on 16 vCPUs (AMD EPYC).", "Together these used 9.9 vCPU-hours.", "Its runs, timed or not, include those on the perfect crystal, but not any shared ones behind its element's energy."]}}